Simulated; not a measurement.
{"title": "Electromigration barriers: the Al adatom on Al3Sc(100)", "crystal": {"formula": "Al3Sc", "structure": "L12", "space group": "Pm-3m (221)", "r²SCAN conventional cell's edges in Å, and its angles": [4.087, 4.087, 4.087, 90.0, 90.0, 90.0]}, "face": "An ideal cut, bare and relaxed, with no search for a reconstruction or segregation. It has Al and Sc outermost. Of this plane's 2 ideal cuts it's the lowest in r²SCAN, at the exact composition. Those cuts are all between whole layers. A face with only part of its top layer wasn't among them, and can be lower.", "method": "Plane-wave PAW DFT, in a periodic slab of 80 atoms, 8.3 Å thick, with its lowest layers held, about 15 Å of vacuum and a dipole correction, at the perfect crystal's lattice at 0 K, with no spin–orbit coupling or zero-point energy. The learned potential PET-MAD proposed the starting structures, and gives none of the values. Structures and vibrations are r²SCAN's, without spin, with 0.25 eV of Gaussian smearing and k-points about 0.19 Å⁻¹ apart. Energies are single points on an interpolated mesh that is twice as fine, extrapolated from 0.15 eV of smearing to none, each with a search for lower electronic and magnetic states at 0.27 Å⁻¹. PBEsol and RPBE take those structures, scaled to their own volumes of the crystal. The smooth cutoff's middle is 360 eV in r²SCAN and 360 eV in the others.", "lab_check": "This method missed its lab check. The main method differed from 11 measured barriers of a metal's own adatom, on faces of Al, Cu, Ir, Rh and W, by 22% on average (9 too high), and gave no value for 1 more. Our limit for passing is 20%. Vacancies, formation energies and compounds' faces are unchecked.", "our_tests": "In r²SCAN, on pure metals, larger slabs moved 47 defects' easiest barriers on average by 5% of their mean size (0.29 eV at most, and 8 by over 10%), their formation energies by 10% (0.22 eV, and 22), and 39 activation energies by 4% (0.28 eV, and 7). Denser k-points moved barriers and activation energies by under 1% on average, and δD's prefactor by up to twofold. Compounds' faces weren't tested so. A search can miss a lower form or route. ", "about": "As this defect travels it carries 1 Al atom with it. A migration barrier is the highest saddle of the lowest route found on which the defect advances without end, over the lowest form that has the same atoms, which needn't lie on that route. How much it carries depends on its number too, so the activation energy adds its formation energy, with atoms taken from or given to the bulk. That is an effective energy at 300 °C, with the chemical potentials that the bulk's single defects set at the exact composition. δD is its number per area in equilibrium, with its vibrations' entropy, times its diffusion coefficient and an atom's volume, on a terrace with no steps or thermal expansion. Neither δD nor the activation energy is given where it forms for under 0.15 eV in this slab, since a face with so cheap a defect wouldn't stay as it was cut. Rates are from classical harmonic transition-state theory, with the forms in equilibrium with each other, and are poor for barriers under about 0.15 eV. All methods use r²SCAN's vibrations of all the free atoms, in which any mode under 1.0 THz counts as that, but for a saddle's unstable one. Diffusion is that of a walk on the listed hops. A hop with no prefactor of its own takes that of r²SCAN's limiting one, and a form with no vibrations of its own takes the entropy of r²SCAN's lowest. The walk's count of parallel paths can be threefold off. The temperatures stand for a working chip, an accelerated test and the hottest step in making its wiring, at zero pressure. The current's force isn't calculated here. Lengths are in Å, volumes in Å³, charges in e and moments in μB. Bader charges are rough, and are left out where the program found their basins unstable.", "search": {"about": "The potential tried the extra atom's hops, alone and in exchange with a neighbour. The defect could have at most two further misplaced atoms or empty sites, within about 5 Å, and no deeper than 1.6 Å. It sought no saddle over 7 eV. r²SCAN screened the likely hops by single points, and refined the lowest routes by climbing-image elastic bands.", "on the potential": {"forms": 3, "elastic bands": 18}, "in r²SCAN": {"single points": 4, "relaxations": 2, "elastic bands": 1}}, "supercell": [[8.1733, -8.1733, 0.0], [8.1733, 8.1733, 0.0], [0.0, 0.0, 23.0]], "top layers of the clean face, in r²SCAN": {"Al": {"mean Bader charge": -0.87}}, "forms, with energies over each method's lowest": [{"form": 1, "energy, eV": {"r²SCAN": 0.0, "PBEsol": 0.0, "RPBE": 0.0}, "in r²SCAN": {"parts": [{"part": "Al adatom", "height over the top": 1.82, "straight beneath": "Al, 3.9 down", "neighbours": {"Al": "2 at 2.75", "Sc": "2 at 2.82"}, "Bader charge": -0.41}], "structure": {"elements, in order": "Al24Sc8Al33Sc16", "positions": [[2.0433, 2.0433, 6.5], [8.1733, -6.13, 8.5433], [2.0433, 0.0, 8.5433], [6.13, -2.0433, 6.5], [4.0866, -2.0433, 8.5433], [6.13, -4.0866, 8.5433], [6.13, 2.0433, 6.5], [4.0866, 2.0433, 8.5433], [6.13, 0.0, 8.5433], [6.13, 6.13, 6.5], [12.2599, -2.0433, 8.5433], [6.13, 4.0866, 8.5433], [10.2166, -2.0433, 6.5], [8.1733, -2.0433, 8.5433], [10.2166, -4.0866, 8.5433], [10.2166, 2.0433, 6.5], [8.1733, 2.0433, 8.5433], [10.2166, 0.0, 8.5433], [2.0433, -2.0433, 6.5], [8.1733, 6.13, 8.5433], [10.2166, 4.0866, 8.5433], [6.13, -6.13, 6.5], [12.2599, 2.0433, 8.5433], [14.3032, 0.0, 8.5433], [0.0, 0.0, 6.5], [4.0866, -4.0866, 6.5], [4.0866, 0.0, 6.5], [4.0866, 4.0866, 6.5], [8.1733, -4.0866, 6.5], [8.1733, 0.0, 6.5], [8.1733, 4.0866, 6.5], [12.2599, 0.0, 6.5], [2.0433, 2.0393, 10.6177], [8.1676, -6.1339, 12.7057], [2.0434, 0.0, 12.729], [6.1324, -2.0422, 10.6169], [4.0928, -2.0396, 12.7055], [6.1302, -4.0866, 12.6916], [6.1806, -2.0722, 14.6147], [6.1323, 2.0423, 10.617], [4.0924, 2.0395, 12.7057], [6.1589, 0.0, 12.6848], [6.18, 2.0722, 14.6149], [6.1275, 6.1311, 10.6169], [12.2438, -2.0539, 12.6923], [6.1298, 4.0867, 12.6917], [6.0794, 6.1013, 14.6148], [10.2166, -2.0493, 10.6174], [8.1893, -2.0539, 12.6923], [10.2166, -4.1049, 12.7008], [10.2165, -2.0581, 14.6356], [10.2166, 2.0494, 10.6174], [8.1891, 2.0544, 12.6924], [10.2165, 0.0003, 12.6957], [10.2165, 2.0588, 14.6358], [2.0434, -2.0395, 10.6175], [8.1673, 6.1336, 12.7057], [10.2165, 4.1052, 12.7008], [2.0435, -2.0073, 14.7078], [6.1277, -6.1312, 10.6171], [12.2439, 2.0542, 12.6923], [14.2742, -0.0001, 12.6848], [6.0799, -6.1012, 14.6147], [2.0433, 0.0008, 16.583], [2.0433, 2.0075, 14.7079], [0.0014, -0.0001, 10.628], [-0.1248, -0.0003, 14.7854], [4.0832, -4.0803, 10.6131], [4.0733, -4.0578, 14.777], [4.0853, 0.0, 10.6278], [4.2116, -0.0004, 14.7854], [4.0831, 4.0803, 10.6131], [4.0729, 4.0582, 14.7771], [8.1768, -4.093, 10.6131], [8.187, -4.1154, 14.7771], [8.1815, 0.0002, 10.611], [8.1836, 0.0002, 14.7628], [8.1768, 4.093, 10.6131], [8.1866, 4.1157, 14.7774], [12.2517, 0.0001, 10.611], [12.2496, 0.0002, 14.7628]]}}}], "hops, with energies likewise": [{"hop": 1, "from form": 1, "to form": 1, "moves": ["Al goes 4.09 Å"], "saddle, eV": {"r²SCAN": 0.16, "PBEsol": 0.22, "RPBE": 0.19}, "r²SCAN Vineyard prefactor from form 1, THz": 20.0}], "directions": {"in any direction": {"the hops in one period of r²SCAN's route, each in some orientation and sense": [1], "limiting hop": {"r²SCAN": 1, "PBEsol": 1, "RPBE": 1}, "migration barrier, eV": {"r²SCAN": 0.16, "PBEsol": 0.22, "RPBE": 0.19, "spread": "0.06 eV, or 32% of their mean size"}, "activation energy, with its formation, eV": {"r²SCAN": 1.48, "PBEsol": 1.5, "RPBE": 1.31, "spread": "0.19 eV, or 13% of their mean size"}, "rates": {"r²SCAN unstable mode, i THz": 1.3, "r²SCAN Vineyard prefactor from form 1, in the fixed cell, THz": 20.0, "log10 of the passages over one such saddle each way, per second, over the number of defects in the lowest form": {"100 °C": {"r²SCAN": 11.2, "PBEsol": 10.4, "RPBE": 10.8, "spread": 0.8}, "300 °C": {"r²SCAN": 11.9, "PBEsol": 11.4, "RPBE": 11.7, "spread": 0.5}, "400 °C": {"r²SCAN": 12.1, "PBEsol": 11.7, "RPBE": 11.9, "spread": 0.4}}}, "log10 of the defect's own diffusion coefficient at 300 °C, in cm²/s": {"r²SCAN": -3.2, "PBEsol": -3.7, "RPBE": -3.4}, "log10 of δD, in cm³/s": {"100 °C": {"r²SCAN": -28.6, "PBEsol": -28.9, "RPBE": -26.4, "spread": 2.5}, "300 °C": {"r²SCAN": -21.6, "PBEsol": -21.8, "RPBE": -20.2, "spread": 1.6}, "400 °C": {"r²SCAN": -19.7, "PBEsol": -19.8, "RPBE": -18.5, "spread": 1.3}}, "limiting saddle, in r²SCAN": {"moving atoms": [{"element": "Al", "off the straight line": 0.31, "neighbours": {"Al": "1 at 2.47", "Sc": "1 at 3.07, 2 at 3.40, 1 at 3.72"}, "Bader charge": -0.14}], "structure": {"elements, in order": "Al24Sc8Al33Sc16", "positions": [[2.0433, 2.0433, 6.5], [8.1733, -6.13, 8.5433], [2.0433, 0.0, 8.5433], [6.13, -2.0433, 6.5], [4.0866, -2.0433, 8.5433], [6.13, -4.0866, 8.5433], [6.13, 2.0433, 6.5], [4.0866, 2.0433, 8.5433], [6.13, 0.0, 8.5433], [6.13, 6.13, 6.5], [12.2599, -2.0433, 8.5433], [6.13, 4.0866, 8.5433], [10.2166, -2.0433, 6.5], [8.1733, -2.0433, 8.5433], [10.2166, -4.0866, 8.5433], [10.2166, 2.0433, 6.5], [8.1733, 2.0433, 8.5433], [10.2166, 0.0, 8.5433], [2.0433, -2.0433, 6.5], [8.1733, 6.13, 8.5433], [10.2166, 4.0866, 8.5433], [6.13, -6.13, 6.5], [12.2599, 2.0433, 8.5433], [14.3032, 0.0, 8.5433], [0.0, 0.0, 6.5], [4.0866, -4.0866, 6.5], [4.0866, 0.0, 6.5], [4.0866, 4.0866, 6.5], [8.1733, -4.0866, 6.5], [8.1733, 0.0, 6.5], [8.1733, 4.0866, 6.5], [12.2599, 0.0, 6.5], [2.0443, 2.0443, 10.6218], [8.114, -6.1302, 12.6524], [2.0431, -0.0593, 12.6523], [6.1288, -2.0445, 10.6302], [4.0939, -2.0366, 12.7267], [6.1367, -4.0794, 12.7267], [6.1289, -2.0445, 14.6806], [6.1355, 2.0425, 10.6142], [4.1483, 2.042, 12.65], [6.1197, -0.0107, 12.7293], [6.132, 2.0402, 14.6565], [6.1318, 6.1317, 10.6285], [12.2685, -2.0485, 12.7205], [6.1247, 4.0952, 12.7205], [6.1311, 6.1311, 14.6727], [10.2158, -2.0378, 10.6142], [8.1626, -2.0536, 12.7292], [10.2153, -4.025, 12.65], [10.2135, -2.0413, 14.6565], [10.216, 2.0427, 10.6235], [8.1644, 2.0411, 12.7051], [10.2144, -0.0089, 12.7051], [10.2151, 2.0418, 14.6342], [2.0433, -2.0464, 10.6172], [8.1664, 6.1384, 12.7276], [10.2154, 4.092, 12.7035], [2.0405, -2.0572, 14.6589], [6.1269, -6.13, 10.6172], [12.2653, 2.0421, 12.7035], [14.3117, -0.0069, 12.7276], [6.1161, -6.1328, 14.6589], [1.7797, 1.7803, 16.7502], [2.0654, 2.0653, 14.3137], [-0.0065, -0.0065, 10.6057], [0.0719, 0.0719, 14.8482], [4.0863, -4.087, 10.6188], [4.079, -4.0943, 14.7829], [4.0949, -0.0086, 10.604], [4.0024, 0.065, 14.8381], [4.0956, 4.0956, 10.603], [4.0281, 4.0281, 14.8112], [8.1647, -4.0784, 10.604], [8.2383, -4.1708, 14.8382], [8.1729, -0.0004, 10.6205], [8.1783, 0.005, 14.7857], [8.1728, 4.0851, 10.6191], [8.1765, 4.0785, 14.7825], [12.2583, -0.0005, 10.6191], [12.2518, 0.0033, 14.7824]]}}}}, "for reference, copper's adatom on (111), calculated alike": {"migration barrier, eV": {"r²SCAN": 0.05, "PBEsol": 0.05, "RPBE": 0.05}, "activation energy, with its formation, eV": {"r²SCAN": 0.94, "PBEsol": 0.99, "RPBE": 0.75}}, "run_times": ["r²SCAN relaxation of the crystal, and its stresses in each functional, in the DFT code (4 atoms): 18 s on 16 vCPUs (AMD EPYC).", "r²SCAN relaxation of the clean face in the DFT code (10 atoms): 5 s on 16 vCPUs (AMD EPYC).", "r²SCAN relaxation (80 atoms): 12 s on 16 vCPUs (AMD EPYC).", "r²SCAN single point, with a search for lower electronic states, in the DFT code (80 atoms): 192 s on 16 vCPUs (AMD EPYC).", "PBEsol single point, with a search for lower electronic states, in the DFT code (80 atoms): 103 s on 16 vCPUs (AMD EPYC).", "RPBE single point, with a search for lower electronic states, in the DFT code (80 atoms): 127 s on 16 vCPUs (AMD EPYC).", "r²SCAN vibrations in the DFT code, 2 runs (80 to 81 atoms): 16 to 131 s each on one H200.", "search for forms and paths on a learned potential (81 atoms): 233 s on 16 vCPUs (AMD EPYC).", "r²SCAN single points on proposed structures in the DFT code (81 atoms): 101 s on 16 vCPUs (AMD EPYC).", "r²SCAN relaxation, 2 runs (81 atoms): 9 to 12 s each on one H200.", "r²SCAN climbing-image elastic band in the DFT code (81 atoms): 24 s on one H200.", "r²SCAN single point, with a search for lower electronic states, in the DFT code (81 atoms): 28 s on one H100.", "PBEsol single point, with a search for lower electronic states, in the DFT code, 2 runs (81 atoms): 12 to 15 s each on one H200.", "RPBE single point, with a search for lower electronic states, in the DFT code, 2 runs (81 atoms): 13 to 16 s each on one H200.", "r²SCAN vibrations in the DFT code (81 atoms): 73 s on one H100.", "r²SCAN single point, with a search for lower electronic states, in the DFT code (81 atoms): 20 s on one H200."]}